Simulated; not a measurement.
{"material": "amorphous Ta₄₀Ba₃₁Ti₁₇Ge₁₂ oxide", "nominal_atomic_percent": {"Ba": 10.73, "Ge": 4.15, "O": 65.4, "Ta": 13.84, "Ti": 5.88}, "how_its_cells_were_made": "The learned potential PET-MAD-S 1.6 cooled 6 melts of about 101 atoms (starting temperature 4200 to 4400 K) at 92 to 97 K/ps, with its pressure corrected to DFT's, to 45% of their starting temperature, and then to 300 K in a few ps. VASP, in r²SCAN+rVV10 without spin, then relaxed each glass's atoms and volume at 0 K. Springs kept the hot anions from pairing. So fast a quench leaves more disorder than a real glass has, and the composition may really crystallise or unmix.", "cell": "Number 6 of 6. One cell's values scatter about the glass's.", "atoms_in_the_cell": {"Ba": 11, "Ge": 4, "O": 66, "Ta": 14, "Ti": 6}, "structure": {"method": "A learned potential's quench, last relaxed in r²SCAN+rVV10 by our DFT code.", "cubic_cell_side_angstrom": 11.502, "positions_angstrom": {"Ba": [[3.03, 7.93, 3.0], [10.78, 5.64, 6.68], [10.33, 6.84, 1.83], [2.07, 3.98, 1.31], [10.41, 10.93, 1.72], [9.04, 1.24, 9.08], [2.93, 0.38, 3.73], [3.38, 5.65, 6.36], [3.7, 9.56, 8.38], [7.89, 2.03, 4.52], [7.41, 7.2, 8.14]], "Ge": [[5.49, 2.18, 1.36], [6.67, 3.7, 7.22], [10.07, 5.06, 10.3], [5.98, 3.47, 10.08]], "O": [[5.34, 6.5, 1.5], [1.72, 11.22, 8.63], [9.07, 11.3, 4.18], [0.26, 4.91, 2.81], [5.4, 2.29, 8.85], [8.45, 9.22, 9.62], [8.5, 5.86, 10.33], [1.13, 8.37, 9.95], [2.68, 6.26, 0.13], [9.65, 2.75, 2.6], [11.37, 1.45, 7.53], [5.92, 10.37, 10.55], [1.4, 6.38, 7.98], [3.64, 6.61, 9.27], [4.92, 0.54, 1.66], [3.52, 11.28, 10.53], [2.57, 2.13, 8.95], [1.02, 8.33, 1.35], [7.15, 2.15, 1.86], [8.17, 7.55, 5.56], [7.72, 2.36, 7.06], [4.62, 3.36, 2.34], [0.85, 10.82, 11.29], [3.7, 8.66, 11.16], [5.7, 9.24, 1.39], [1.11, 3.74, 7.12], [10.36, 9.86, 6.22], [10.04, 7.41, 8.45], [10.61, 3.13, 5.46], [4.96, 2.56, 11.27], [10.23, 8.72, 3.93], [11.26, 6.34, 10.57], [9.51, 5.09, 4.32], [0.26, 1.84, 10.08], [6.47, 4.59, 8.72], [0.94, 2.49, 3.89], [2.75, 2.18, 6.02], [5.62, 7.38, 3.98], [5.02, 3.43, 6.55], [9.49, 1.37, 0.18], [8.13, 10.52, 0.78], [7.71, 4.76, 1.23], [3.64, 5.44, 3.67], [7.75, 7.69, 0.81], [6.49, 4.66, 4.03], [2.18, 1.58, 0.65], [0.81, 0.29, 5.59], [4.41, 0.27, 7.2], [5.52, 5.08, 10.94], [10.18, 8.76, 11.5], [5.16, 7.95, 6.69], [7.61, 2.98, 10.66], [6.11, 7.61, 10.47], [10.14, 4.13, 0.27], [1.05, 7.24, 4.99], [10.46, 4.07, 8.91], [1.5, 4.44, 9.97], [7.49, 5.08, 6.41], [1.34, 9.45, 6.71], [1.37, 9.8, 3.79], [7.96, 6.77, 2.97], [10.67, 10.41, 8.83], [7.3, 9.26, 3.66], [2.97, 10.16, 1.49], [4.48, 9.89, 4.65], [7.26, 9.98, 6.12]], "Ta": [[10.49, 8.7, 9.7], [8.85, 9.7, 4.99], [7.4, 9.32, 11.19], [0.38, 10.99, 7.42], [7.9, 5.89, 4.64], [3.99, 1.95, 7.57], [0.4, 8.94, 5.04], [4.56, 10.55, 0.48], [0.79, 2.2, 5.84], [4.42, 6.83, 10.98], [5.87, 8.9, 5.24], [8.73, 2.86, 0.84], [1.84, 0.81, 10.55], [1.61, 6.38, 9.77]], "Ti": [[10.89, 3.64, 3.63], [1.79, 9.25, 0.15], [7.16, 5.97, 0.13], [6.67, 8.0, 2.47], [0.76, 3.15, 8.87], [5.14, 5.09, 2.89]]}}, "density": {"method": "The volume that VASP's r²SCAN+rVV10 gave after the learned potential's quench.", "known_error": "It was 4% from the measured density (root mean square) in 45 oxide glasses and dense films.", "g_per_cm3": 6.2}, "thermal_conductivity": {"method": "Calculated by the harmonic theory of Allen and Feldman, in r²SCAN+rVV10 without spin, by our plane-wave PAW DFT code. That relaxed the cell's atoms again at its volume, to 0.003 eV/Å, and found its force constants by perturbation theory, at 500 eV and Γ. They were interpolated to 4×4×4 wavevectors, with the long-ranged forces of the Born charges. A mode's diffusivity sums its couplings to the others by the heat flux, and we gave that sum's delta function a Gaussian's standard deviation of 1 meV, which is four spacings of the lower half of the modes. The modes have Bose–Einstein statistics, and the structure is frozen at every temperature. Anharmonicity, the long free paths of sound waves, any electrons' heat and a film's interfaces are left out.", "known_error": "It usually reads low, and it failed its check on films. For about 55 bulk oxide glasses at room temperature, it gave a median 0.8 of the measured value, and 0.65 to 1.1 for eight in ten. About a quarter of those were measured as diffusivities, which we multiplied by our own heat capacities. For 19 oxide and nitride films the median was 0.8 too, but that range was 0.5 to 1.6, and it predicted the changes between one laboratory's films no better than assuming none. In–Zn and In–Ga–Zn oxides read 0.45 to 0.75, and no oxide of Hf or Zr could be checked. Other temperatures are nearly unchecked, and the cold values can be much lower still, as Si₃N₄'s was at 100 K.", "at_300_k_w_per_m_k": 0.571, "along_x_y_and_z_at_300_k_w_per_m_k": [0.593, 0.571, 0.549], "by_temperature_w_per_m_k": {"100 K": 0.329, "150 K": 0.42, "200 K": 0.487, "250 K": 0.535, "300 K": 0.571, "400 K": 0.618, "500 K": 0.645, "600 K": 0.661}}, "dielectric_response": {"method": "Perturbation theory in r²SCAN+rVV10 by our DFT code, on a shifted 2×2×2 mesh, with the ions' part from the harmonic modes at Γ. One soft mode can dominate that part in a cell.", "known_error": "These weren't themselves checked against measurements. In 356 oxide cells both constants were a median 2% above those of a method in VASP, whose static constant erred by about 25% against measured oxides. That one was 1.6 to 1.8 times too high for five of nine films with much La or Zr, and only 0.4 to 0.6 of the four highest measured constants, those of Nb₂O₅, SrTa₂O₆, LaLuO₃ and a bismuth borate.", "electronic_dielectric_constant": 3.79, "static_dielectric_constant": 20.6, "mean_born_charges_e": {"Ba": 2.87, "Ge": 3.66, "O": -2.24, "Ta": 5.43, "Ti": 4.32}}, "run_times": ["r²SCAN+rVV10 relaxation, perturbation theory with a field and Allen–Feldman sums in our DFT code (101 atoms): 824 s on 16 vCPUs (AMD EPYC)."]}